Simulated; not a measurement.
{"formula": "CaSn(BO3)2", "space_group": "R-3", "property": "point defect", "of": {"defect": "Sn on Ca's site"}, "method": {"name": "DD-RSH-CAM supercell at one k-point, with the atoms held where r²SCAN left them after a search in PBEsol, and corrected for its size", "program": "VASP 6.6.1, with our DFT code for the band gap and the permittivities, and pydefect 0.10.1 for the correction"}, "notes": ["Charges from +2 to 0 were calculated, in a supercell of 80 atoms whose images lie 9.7 Å apart. There, at one mean-value k-point, away from Γ, VASP relaxed ten defect structures with PBEsol, and then, with r²SCAN, the best at each charge that the defect held. A relaxation stops, often at its first step in the second functional, once it is predicted to gain under 4 meV more in the first or 8 meV in the second, and that gain is counted. One that runs out of steps may have up to 50 meV left. The size correction (after Kumagai and Oba) uses a static permittivity of 7.6 to 9.0 by axis.", "VASP then ran DD-RSH-CAM on three of the defect's structures and on the perfect cell, with the atoms held. Those are the states that were stable in r²SCAN or might become so, and the hybrid hasn't tested any other charge. The valence-band top is the perfect cell's highest level, moved by r²SCAN's step from its k-point to the true top, and the gap of 8.0 eV is DD-RSH-CAM's by our DFT code. These values leave out spin–orbit coupling, which hardly changes the ground state's gap. DD-RSH-CAM's share of exact exchange falls from 100% at short range to 32% at long range, which is the inverse of the crystal's electronic permittivity, and is half way between at 0.3 Å.", "Only the nearest neighbours are listed, so longer bonds may be left out.", "In our tests on nine oxides of Zn, Cd or main-group metals, DD-RSH-CAM's gap was always wider than the measured one, by 0.7 eV on average. So this gap may be too wide, and levels may lie nearer one edge or both than is given.", "The remaining notes are on the crystal's structure and ground state.", "The gap in r²SCAN is typically 20 to 30% too narrow, by our tests."], "caution": "Some of these results are doubtful; see the notes after them.", "values": {"host_band_gap_eV": 7.99, "stable_charges": [2, 0], "further_charges_may_be_stable": true, "transition_levels": [{"charges": "+2/0", "above_valence_band_eV": 4.17, "below_conduction_band_eV": 3.82}]}, "structure": {"cell": {"a": 4.868, "c": 16.104}, "sites": [["Ca", "3a", 0, 0, 0], ["Sn", "3b", 0, 0, 0.5], ["B", "6c", 0, 0, 0.2396], ["O", "18f", 0.0292, 0.7331, 0.2419]], "relaxed_in": "r²SCAN", "starting_structure": "a measured one from the Crystallography Open Database"}, "ground_state": {"method": "r²SCAN", "program": "our DFT code", "energy_above_hull_meV_per_atom": 0, "magnetic_order": "none"}, "notes_on_the_results": {"notes": ["As the Fermi level rises through the gap, the defect's charge goes from +2 to 0. (+2/0) lies 4.17 eV above the valence-band top and 3.82 eV below the conduction-band bottom. It takes more than one electron at once (negative U), and there the charge +1 lies 0.23 eV higher. No negative state was found to be stable in the gap.", "Counting from the valence-band top, the study from r²SCAN's energies, in HSE06's gap of 5.9 eV, has (+2/0) at 2.97 eV. That puts (+2/0) 2.92 eV below HSE06's conduction-band bottom.", "At a charge of +2, it has 6 O at 2.15 Å, where Ca had 6 O at 2.37 Å. At a charge of 0, it has 6 O at 2.44 Å, where Ca had 6 O at 2.37 Å.", "No run was made at a negative charge, since the search stops where PBEsol shows no level of the defect's own for more electrons, so such a state isn't ruled out."], "on_the_method": {"known_error": "This sort of defect wasn't checked systematically, but donors' levels deeper than 0.1 eV were 0.4 eV from measured ones on average, and anion vacancies' 0.2 eV."}}, "run_times": {"this_property": ["Our DFT code, r²SCAN DFPT permittivity and Born charges with their ground state (10 atoms, 98 k-points, further k-points of its own for the field's response): 7 s on 16 vCPUs (AMD EPYC).", "Our DFT code, RPA@r²SCAN dielectric matrix at one q-point with its ground state (10 atoms, 4 k-points, 989 empty bands, 150 eV screening cutoff): 7 s on 16 vCPUs (AMD EPYC).", "Our DFT code, DD-RSH-CAM single point (10 atoms, 4×4×4 k-mesh): 12 s on 16 vCPUs (AMD EPYC).", "Our DFT code, r²SCAN single point (10 atoms, 98 k-points): 6 s on 4 vCPUs (AMD EPYC).", "Our DFT code, HSE06 single point (10 atoms, 4×4×4 k-mesh): 11 s on 16 vCPUs (AMD EPYC).", "Our DFT code, r²SCAN single point with band energies (10 atoms, 196 k-points, bands at 4 k-points): 8 s on 4 vCPUs (AMD EPYC).", "Our DFT code, r²SCAN DFPT Γ-point phonons, permittivity and Born charges with their ground state (10 atoms, 98 k-points, further k-points of its own for the field's response): 12 s on 16 vCPUs (AMD EPYC).", "pydefect, finite-size charge corrections, 10 runs: 2 to 3 s each on 4 vCPUs, summing to 25 s.", "Its runs, timed or not, include those on the perfect crystal, and the semilocal search for the defect's structures."]}}